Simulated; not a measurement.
{"formula": "LaCuSi", "space_group": "I4_1md", "property": "Bader charges", "method": {"name": "r²SCAN, with Bader's analysis of the density", "program": "our DFT code", "known_error": "In our tests on over 100 crystals, our DFT code's and VASP's mean charges of an element differed by 0.01 e in the median, and by about 0.3 e at most, in perchlorates, where our DFT code's match a calculation with all the electrons."}, "notes": ["A Bader charge is not an oxidation state: in a salt it's usually smaller, and in an alloy it also counts how the atoms share the space.", "Our own script averages the atoms' charges, and gives any maximum of the density on a bond between two like atoms of a non-metal or metalloid to those atoms.", "Electrons between the atoms, as in an electride, count as an atom's unless the density has a maximum there."], "structure": {"cell": {"a": 4.211, "c": 14.46}, "sites": [["La", "4a", 0, 0, 0], ["Cu", "4a", 0, 0, 0.4135], ["Si", "4a", 0, 0, 0.5818]], "relaxed_in": "r²SCAN", "starting_structure": "a calculated one from the Alexandria database"}, "values": {"mean_charges_e": {"La": 1.52, "Cu": -0.55, "Si": -0.97}, "mean_basin_volumes_Å3": {"La": 22.4, "Cu": 18.2, "Si": 23.5}}, "ground_state": {"method": "r²SCAN", "program": "our DFT code", "energy_above_hull_meV_per_atom": 22, "magnetic_order": "none"}, "notes_on_the_results": {"notes": ["The remaining notes are on the crystal's structure and ground state.", "The crystal lies 22 meV per atom above another structure of this formula, a measured one (COD 1542213) in space group P6_3/mmc."]}, "run_times": {"this_property": ["Our DFT code, r²SCAN single point with Bader charges (6 atoms, 800 k-points): 61 s on 4 vCPUs (Intel Xeon)."]}}